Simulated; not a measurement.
{"formula": "K3(B12H12)I", "space_group": "R-3m", "property": "phonon spectrum", "method": {"name": "harmonic phonons by finite displacements in r²SCAN", "program": "Our DFT code for the forces and phonopy 4.13 for the interpolation, with our own scripts for the force constants and sums", "known_error": "In our tests of r²SCAN, 11 of 136 crystals with a measured structure had an imaginary mode, and in 7 crystals whose lowest mode was at 20i to 73i cm⁻¹, VASP's lay within 9 cm⁻¹ of it."}, "notes": ["The force constants are from frozen waves at 4 distinct wavevectors, on a superlattice that is at least 13 Å across.", "The LO–TO splitting is from Born charges and ε∞ found by perturbation theory in our DFT code with r²SCAN.", "The zone's boundary is listed only where a wave doubles the cell.", "The dispersion's lines are in the reciprocal axes of the conventional cell, and run from Γ up to the wave that doubles the primitive cell. A point with * is interpolated, which is least sure for the lowest branches, and can make a real mode imaginary. At ζ = 0 the longitudinal modes have their shift for that direction. A mode with * that lies below the lowest calculated one may be the interpolation's own error.", "A negative frequency is an imaginary one.", "Wavevectors q are in the reciprocal axes of the conventional cell.", "The values leave out spin–orbit coupling.", "The remaining notes are on the crystal's structure and ground state.", "The gap in r²SCAN is typically 20 to 30% too narrow, by our tests.", "With spin–orbit coupling a gap in r²SCAN is usually too narrow, so it needn't be nearer the real one than the gap without."], "caution": "Some of these results are doubtful; see the notes after them.", "values": {"has_imaginary_modes": true, "most_imaginary_frequency_cm-1": -42, "most_imaginary_at": "Γ", "highest_frequency_cm-1": 2606, "optical_frequencies_at_gamma_cm-1": [-42, 40, 40, 43, 58, 61, 61, 69, 71, 71, 121, 124, 124, 125, 125, 542, 542, 550, 554, 554, 589, 594, 594, 597, 597, 686, 686, 691, 693, 727, 727, 728, 760, 765, 768, 771, 771, 773, 779, 779, 780, 780, 789, 793, 793, 876, 894, 895, 895, 950, 950, 951, 953, 953, 962, 963, 963, 969, 969, 971, 971, 973, 990, 990, 993, 994, 1074, 1095, 1095, 2535, 2540, 2540, 2546, 2546, 2549, 2579, 2579, 2587, 2587, 2587, 2606], "frequencies_at_zone_boundary_cm-1": {"q = (1/2, 0, 1/2)": [-39, 34, 41, 45, 49, 50, 50, 52, 57, 68, 73, 92, 96, 104, 122, 122, 126, 128, 542, 545, 550, 554, 556, 589, 593, 594, 597, 599, 681, 686, 691, 692, 727, 727, 732, 761, 764, 768, 771, 771, 776, 777, 778, 780, 780, 784, 794, 794, 876, 894, 896, 896, 946, 950, 950, 953, 956, 961, 963, 964, 967, 969, 971, 972, 972, 990, 990, 993, 994, 1076, 1095, 1098, 2537, 2539, 2540, 2547, 2549, 2551, 2580, 2583, 2584, 2586, 2596, 2604], "q = (0, 1/2, 1)": [-34, 44, 44, 46, 46, 49, 57, 63, 66, 67, 88, 91, 102, 103, 109, 117, 123, 132, 544, 546, 550, 555, 557, 589, 592, 594, 599, 600, 680, 683, 691, 692, 726, 730, 731, 762, 765, 768, 771, 772, 772, 778, 778, 779, 780, 780, 794, 795, 877, 894, 896, 896, 943, 947, 951, 953, 959, 960, 962, 965, 967, 968, 971, 972, 972, 990, 990, 993, 995, 1078, 1096, 1098, 2537, 2539, 2542, 2543, 2545, 2557, 2580, 2582, 2585, 2589, 2593, 2603], "q = (0, 0, 3/2)": [21, 31, 31, 41, 67, 69, 69, 69, 69, 71, 93, 93, 94, 94, 108, 108, 109, 139, 546, 546, 550, 557, 557, 589, 592, 592, 601, 601, 680, 680, 690, 691, 728, 730, 730, 761, 767, 768, 770, 772, 772, 777, 778, 778, 780, 780, 795, 795, 879, 894, 896, 896, 943, 943, 946, 959, 959, 960, 960, 966, 967, 967, 971, 972, 972, 991, 991, 993, 995, 1080, 1097, 1097, 2540, 2540, 2540, 2543, 2543, 2557, 2580, 2580, 2588, 2588, 2593, 2601]}, "dispersion_cm-1": {"(ζ, 0, 0)": {"ζ = 0": [-42, 0, 0, 0, 40, 43, 45, 58, 61, 64, 69, 71, 97, 121, 124, 124, 125, 139, 542, 542, 550, 554, 554, 589, 594, 594, 597, 597, 686, 686, 691, 693, 727, 728, 728, 760, 765, 768, 771, 771, 773, 779, 779, 780, 780, 789, 793, 793, 876, 894, 895, 895, 950, 950, 951, 953, 953, 962, 963, 963, 969, 969, 971, 971, 973, 990, 990, 993, 994, 1074, 1095, 1097, 2535, 2540, 2540, 2546, 2549, 2556, 2579, 2583, 2587, 2587, 2587, 2606], "ζ = 3/4*": [-32, 39, 39, 45, 55, 59, 59, 66, 67, 74, 81, 91, 96, 105, 110, 113, 119, 135, 544, 546, 550, 555, 557, 589, 592, 593, 599, 600, 681, 683, 690, 692, 728, 728, 731, 761, 764, 768, 772, 772, 774, 777, 778, 780, 780, 781, 794, 795, 877, 894, 896, 896, 945, 946, 948, 956, 958, 961, 962, 965, 967, 968, 971, 972, 972, 990, 990, 993, 995, 1078, 1096, 1097, 2538, 2540, 2540, 2544, 2545, 2557, 2580, 2580, 2587, 2587, 2593, 2604], "ζ = 3/2": [-34, 44, 44, 46, 46, 49, 57, 63, 66, 67, 88, 91, 102, 103, 109, 117, 123, 132, 544, 546, 550, 555, 557, 589, 592, 594, 599, 600, 680, 683, 691, 692, 726, 730, 731, 762, 765, 768, 771, 772, 772, 778, 778, 779, 780, 780, 794, 795, 877, 894, 896, 896, 943, 947, 951, 953, 959, 960, 962, 965, 967, 968, 971, 972, 972, 990, 990, 993, 995, 1078, 1096, 1098, 2537, 2539, 2542, 2543, 2545, 2557, 2580, 2582, 2585, 2589, 2593, 2603]}, "(ζ, ζ, 0)": {"ζ = 0": [-42, 0, 0, 0, 40, 43, 45, 58, 61, 64, 69, 71, 97, 121, 124, 124, 125, 139, 542, 542, 550, 554, 554, 589, 594, 594, 597, 597, 686, 686, 691, 693, 727, 728, 728, 760, 765, 768, 771, 771, 773, 779, 779, 780, 780, 789, 793, 793, 876, 894, 895, 895, 950, 950, 951, 953, 953, 962, 963, 963, 969, 969, 971, 971, 973, 990, 990, 993, 994, 1074, 1095, 1097, 2535, 2540, 2540, 2546, 2549, 2556, 2579, 2583, 2587, 2587, 2587, 2606], "ζ = 1/3*": [-35, 36, 42, 44, 46, 47, 54, 62, 65, 65, 81, 90, 97, 106, 114, 119, 123, 134, 543, 545, 550, 555, 556, 589, 593, 594, 598, 599, 681, 684, 691, 692, 726, 730, 731, 763, 763, 768, 771, 772, 775, 776, 779, 779, 779, 782, 794, 794, 877, 894, 896, 896, 945, 947, 951, 953, 957, 961, 963, 964, 967, 968, 971, 972, 972, 990, 990, 993, 995, 1077, 1096, 1098, 2537, 2539, 2541, 2545, 2545, 2557, 2580, 2582, 2584, 2588, 2592, 2604], "ζ = 1/2": [-34, 44, 44, 46, 46, 49, 57, 63, 66, 67, 88, 91, 102, 103, 109, 117, 123, 132, 544, 546, 550, 555, 557, 589, 592, 594, 599, 600, 680, 683, 691, 692, 726, 730, 731, 762, 765, 768, 771, 772, 772, 778, 778, 779, 780, 780, 794, 795, 877, 894, 896, 896, 943, 947, 951, 953, 959, 960, 962, 965, 967, 968, 971, 972, 972, 990, 990, 993, 995, 1078, 1096, 1098, 2537, 2539, 2542, 2543, 2545, 2557, 2580, 2582, 2585, 2589, 2593, 2603]}, "(0, 0, ζ)": {"ζ = 0": [-42, 0, 0, 0, 40, 40, 43, 58, 61, 61, 71, 71, 109, 124, 124, 125, 125, 130, 542, 542, 550, 554, 554, 589, 594, 594, 597, 597, 686, 686, 691, 693, 727, 727, 730, 760, 765, 768, 771, 771, 773, 779, 779, 780, 780, 789, 793, 793, 876, 894, 895, 895, 950, 950, 951, 953, 953, 962, 963, 963, 969, 969, 971, 971, 973, 990, 990, 993, 994, 1076, 1095, 1095, 2535, 2540, 2540, 2546, 2546, 2549, 2579, 2579, 2587, 2587, 2600, 2606], "ζ = 3/8*": [-43, 26, 26, 40, 46, 47, 47, 59, 59, 62, 73, 73, 106, 119, 119, 123, 123, 130, 543, 543, 550, 555, 555, 589, 594, 594, 597, 597, 685, 685, 691, 692, 728, 728, 730, 760, 765, 768, 771, 771, 773, 778, 778, 780, 780, 787, 794, 794, 876, 894, 895, 895, 948, 948, 950, 954, 954, 963, 963, 963, 969, 969, 971, 971, 973, 990, 990, 993, 994, 1076, 1096, 1096, 2536, 2540, 2540, 2546, 2546, 2550, 2580, 2580, 2587, 2587, 2598, 2605], "ζ = 3/4*": [-40, 44, 44, 49, 55, 55, 57, 58, 58, 79, 81, 81, 99, 109, 109, 118, 118, 132, 544, 544, 550, 556, 556, 589, 593, 593, 599, 599, 683, 683, 690, 692, 728, 728, 730, 760, 764, 768, 772, 772, 773, 778, 778, 780, 780, 783, 794, 794, 877, 894, 896, 896, 946, 946, 949, 956, 956, 962, 962, 965, 967, 967, 972, 972, 972, 990, 990, 993, 995, 1078, 1096, 1096, 2537, 2540, 2540, 2545, 2545, 2555, 2580, 2580, 2587, 2587, 2595, 2604], "ζ = 3/2": [21, 31, 31, 41, 67, 69, 69, 69, 69, 71, 93, 93, 94, 94, 108, 108, 109, 139, 546, 546, 550, 557, 557, 589, 592, 592, 601, 601, 680, 680, 690, 691, 728, 730, 730, 761, 767, 768, 770, 772, 772, 777, 778, 778, 780, 780, 795, 795, 879, 894, 896, 896, 943, 943, 946, 959, 959, 960, 960, 966, 967, 967, 971, 972, 972, 991, 991, 993, 995, 1080, 1097, 1097, 2540, 2540, 2540, 2543, 2543, 2557, 2580, 2580, 2588, 2588, 2593, 2601]}}, "density_of_states": {"bin_width_cm-1": 200, "percent_of_modes": [20, 0, 12, 24, 25, 4, 0, 0, 0, 0, 0, 0, 13, 1], "percent_imaginary": 1.1}, "mean_frequency_cm-1": null, "zero_point_energy_meV_per_atom": null, "vibrational_entropy_J_per_K_mol_atoms": null, "isochoric_heat_capacity_J_per_K_mol_atoms": null}, "structure": {"cell": {"a": 10.193, "c": 11.193}, "sites": [["K", "9d", 0.5, 0, 0.5], ["B", "18h", 0.0579, 0.9421, 0.3801], ["B", "18h", 0.0939, 0.9061, 0.5285], ["H", "18h", 0.0989, 0.9011, 0.2951], ["H", "18h", 0.1605, 0.8395, 0.55], ["I", "3a", 0, 0, 0]], "relaxed_in": "r²SCAN", "starting_structure": "a measured one from the Crystallography Open Database"}, "ground_state": {"method": "r²SCAN", "program": "our DFT code", "energy_above_hull_meV_per_atom": 6, "magnetic_order": "none"}, "notes_on_the_results": {"notes": ["There are imaginary modes at 3 of the 4 wavevectors that were calculated. The lowest calculated mode is 42i cm⁻¹ at Γ. It has 80% of its kinetic energy on B and 20% on H, and moves the atoms mostly perpendicular to c. H moves furthest. So the crystal would distort at 0 K, unless zero-point motion prevents it. Heat can make such a structure stable, which harmonic phonons can't show.", "The optical frequencies at Γ are without the shift of the longitudinal modes, which takes none above the highest.", "The sums over the modes don't count as values, since they need every mode to be real. With every imaginary mode, which is 1.1% of all, taken as a real one of the same size, the sums over the zone give a mean frequency of 907 cm⁻¹, a zero-point energy of 168.7 meV per atom, and at 298 K an entropy of 13.2 and a heat capacity of 10.6 J/(K·mol of atoms). The lowest gap in the spectrum runs from 139 to 542 cm⁻¹."]}, "run_times": {"this_property": ["Our DFT code, r²SCAN single point (28 atoms, 32 k-points): 10 s on 4 vCPUs (AMD EPYC).", "Our DFT code, r²SCAN single point, 81 runs: from 4 s (28 atoms, 32 k-points) to 19 s (56 atoms, 16 k-points) on 16 vCPUs, summing to 14 min.", "Our DFT code, r²SCAN DFPT permittivity and Born charges with their ground state (28 atoms, 32 k-points, further k-points of its own for the field's response): 10 s on 16 vCPUs (AMD EPYC).", "phonopy, phonon spectrum and thermal properties from given force constants (28 atoms): 4 s on 4 vCPUs (AMD EPYC).", "phonopy, phonon density of states from given force constants (28 atoms): 2 s on 4 vCPUs (AMD EPYC).", "phonopy, phonon dispersion from given force constants (28 atoms): 2 s on 4 vCPUs (AMD EPYC).", "Together these used 3.8 vCPU-hours."]}}